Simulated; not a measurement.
{"formula": "Ni7PdSi8", "space_group": "P-1", "property": "a calculation that gave no result", "of": {"calculation": "the vibrations' shifts with pressure"}, "method": {"name": "the vibrations' shifts with pressure, for the crystal as relaxed in r²SCAN", "program": "dft"}, "structure": {"cell": {"a": 7.653, "b": 7.67, "c": 8.481, "alpha": 114.39, "beta": 114.27, "gamma": 94.95}, "sites": [["Ni", "2i", 0.029, 0.3393, 0.3773], ["Ni", "2i", 0.1616, 0.9668, 0.6213], ["Ni", "2i", 0.2247, 0.9147, 0.1267], ["Ni", "2i", 0.2777, 0.5907, 0.8701], ["Ni", "2i", 0.3405, 0.5273, 0.3751], ["Ni", "2i", 0.4137, 0.2195, 0.1277], ["Ni", "2i", 0.4686, 0.1564, 0.6196], ["Pd", "2i", 0.0921, 0.2783, 0.8748], ["Si", "2i", 0.064, 0.6349, 0.382], ["Si", "2i", 0.1118, 0.1894, 0.1309], ["Si", "2i", 0.1414, 0.0673, 0.3821], ["Si", "2i", 0.2111, 0.622, 0.1345], ["Si", "2i", 0.3063, 0.8897, 0.8744], ["Si", "2i", 0.3629, 0.4448, 0.6257], ["Si", "2i", 0.4016, 0.3053, 0.8747], ["Si", "2i", 0.4418, 0.8598, 0.6236]], "relaxed_in": "r²SCAN", "starting_structure": "an ordered model of a disordered alloy, made by putting other elements into a structure from the Materials Project or the Crystallography Open Database and relaxing it with the learned potential PET-OMat"}, "ground_state": {"method": "r²SCAN", "program": "dft", "energy_above_hull_meV_per_atom": 21, "magnetic_order": "none"}, "notes_on_the_results": {"notes": ["It was stopped before it finished."]}, "run_times": {"this_calculation": ["r²SCAN relaxation in a fixed cell, 11 runs (32 atoms, 294 k-points): from 90 s (1 step) to 3.5 min (4 steps) on 16 vCPUs, summing to 29 min.", "r²SCAN DFPT Γ-point phonons with their ground state, unfinished (32 atoms, 294 k-points): 13 h on 16 vCPUs (AMD EPYC).", "Together these used 218 vCPU-hours."]}}